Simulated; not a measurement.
{"formula": "Au3SnP7", "space_group": "P2_1/m", "property": "Seebeck coefficient against doping and temperature", "of": {"carriers": "electrons"}, "method": {"name": "Boltzmann equation at a constant relaxation time, on HSE06's bands with spin–orbit coupling, as our own script fitted them to its levels and r²SCAN's", "program": "The DFT code and BoltzTraP2 26.3.1", "known_error": "In our tests on five undoped semimetals at 300 K, it had the wrong sign in two, and missed the measured coefficients by 8 to 79 μV/K, while it gave another, Fe₂VAl, a false gap of about 1 eV. In later tests with the DFT code on ScAs and WSi₂, whose bands overlap by over 1 eV, it had the right signs, and missed their small coefficients by up to 7 μV/K. In our tests on 16 doped crystals with gaps under 1 eV in r²SCAN, it missed 66 measured coefficients by 20 μV/K in the median, and nine in ten by under 70. Our checks add no k-points between the lines that a note describes, so a value can occasionally be off by several times what they show, above all where many bands cross near an edge, as in a supercell."}, "notes": ["The undoped values hang on the gap, and the coefficient above all on the assumption that electrons and holes have the same relaxation time. At 300 K they hold only for a perfect crystal, since a real one's defects can outnumber so few carriers.", "Each mass is that of one parabolic band with as many electrons and the same conductivity or Seebeck coefficient. Those are of the electrons alone, and count the undoped crystal's own among them.", "The values without an axis are for grains of all orientations side by side. In so low a symmetry the axes are the conductivity's principal ones, which are found anew at each doping and temperature.", "While one sign of carrier conducts, the coefficient depends on how the relaxation time changes with energy, and not on its length. The second set of values has scattering in proportion to the density of states, which in doped crystals missed measurements by more, nearly always falling short, and sometimes had the wrong sign.", "Doping only moves the Fermi level in the static crystal's bands, which is crude at 10²¹ per cm³. Phonon drag and polarons are left out, and whether the crystal can be so doped or so heated isn't calculated."], "caution": "The crystal's structure or ground state is in some doubt; see the notes after the results.", "values": {"net_doping_per_cm3": [1e+18, 1e+19, 1e+20, 1e+21], "seebeck_coefficient_microvolt_per_K": {"300 K": [-419, -224, -65, -35], "600 K": [-369, -300, -123, -65], "900 K": [-100, -272, -178, -90]}, "seebeck_coefficient_with_scattering_by_density_of_states_microvolt_per_K": {"300 K": [-392, -198, -41, 8], "600 K": [-392, -262, -75, 23], "900 K": [-203, -257, -108, 21]}, "seebeck_coefficient_by_axis_microvolt_per_K": {"best conducting": {"300 K": [-419, -224, -65, -22], "600 K": [-468, -300, -120, -40], "900 K": [-369, -332, -166, -60]}, "second": {"300 K": [-414, -219, -61, -41], "600 K": [-234, -292, -120, null], "900 K": [106, -179, -180, null]}, "third": {"300 K": [-460, -263, -84, -68], "600 K": [-134, -342, -170, -114], "900 K": [148, -200, -265, -141]}}, "conductivity_over_relaxation_time_1e18_per_ohm_m_s": {"300 K": [0.1, 0.99, 9.0, 46], "600 K": [0.12, 0.91, 8.3, 44], "900 K": [0.58, 0.99, 7.2, 42]}, "conductivity_over_relaxation_time_by_axis_1e18_per_ohm_m_s": {"best conducting": {"300 K": [0.2, 2.0, 18, 72], "600 K": [0.22, 1.8, 16, 68], "900 K": [0.77, 1.8, 14, 63]}, "second": {"300 K": [0.091, 0.89, 7.6, 41], "600 K": [0.12, 0.79, 6.9, 40], "900 K": [0.75, 0.95, 6.1, 39]}, "third": {"300 K": [0.011, 0.11, 1.6, 24], "600 K": [0.024, 0.14, 1.6, 25], "900 K": [0.22, 0.25, 1.8, 24]}}, "undoped_seebeck_coefficient_microvolt_per_K": {"300 K": -161, "600 K": -91, "900 K": -58}, "undoped_seebeck_coefficient_with_scattering_by_density_of_states_microvolt_per_K": {"300 K": -358, "600 K": -262, "900 K": -181}, "undoped_seebeck_coefficient_by_axis_microvolt_per_K": {"best conducting": {"300 K": 229, "600 K": 173, "900 K": 148}, "second": {"300 K": -766, "600 K": -482, "900 K": -368}, "third": {"300 K": 632, "600 K": 315, "900 K": 191}}, "undoped_conductivity_over_relaxation_time_1e18_per_ohm_m_s": {"300 K": 0.00029, "600 K": 0.073, "900 K": 0.56}, "undoped_conductivity_over_relaxation_time_by_axis_1e18_per_ohm_m_s": {"best conducting": {"300 K": 0.0004, "600 K": 0.099, "900 K": 0.77}, "second": {"300 K": 0.00039, "600 K": 0.094, "900 K": 0.7}, "third": {"300 K": 0.0001, "600 K": 0.026, "900 K": 0.23}}, "undoped_carriers_of_each_sign_per_cm3": {"300 K": 1800000000000000.0, "600 K": 4.8e+17, "900 K": 4.2e+18}, "fermi_level_above_the_conduction_band_bottom_eV": {"300 K": [-0.07, 0.0, 0.13, 0.43], "600 K": [-0.17, -0.06, 0.11, 0.42], "900 K": [-0.2, -0.13, 0.07, 0.39]}, "conductivity_mass_in_electron_masses": {"300 K": [0.28, 0.29, 0.31, 0.62], "600 K": [0.31, 0.31, 0.34, 0.64], "900 K": [0.35, 0.36, 0.39, 0.67]}, "seebeck_mass_in_electron_masses": {"300 K": [0.56, 0.55, 0.48, 1.2], "600 K": [0.52, 0.51, 0.5, 1.1], "900 K": [0.55, 0.55, 0.57, 1.1]}, "highest_power_factor_over_relaxation_time_1e10_W_per_m_K2_s": {"300 K": null, "600 K": 19, "900 K": 34}, "doping_at_that_power_factor_per_cm3": {"300 K": null, "600 K": 1e+21, "900 K": 1e+21}, "seebeck_coefficient_at_that_power_factor_microvolt_per_K": {"300 K": null, "600 K": -65, "900 K": -90}, "with_a_coefficient_of_at_least_100_microvolt_per_K": {"highest_power_factor_over_relaxation_time_1e10_W_per_m_K2_s": {"300 K": 5.6, "600 K": 13, "900 K": 32}, "doping_at_that_power_factor_per_cm3": {"300 K": 3e+19, "600 K": 6e+19, "900 K": 7e+20}, "seebeck_coefficient_at_that_power_factor_microvolt_per_K": {"300 K": -152, "600 K": -154, "900 K": -100}}, "gap_of_these_bands_eV": 0.47}, "structure": {"cell": {"a": 6.331, "b": 11.06, "c": 6.449, "beta": 108.72}, "sites": [["Au", "2e", 0.0715, 0.25, 0.3157], ["Au", "4f", 0.3146, 0.6, 0.6881], ["Sn", "2e", 0.69, 0.25, 0.9585], ["P", "2e", 0.2635, 0.25, 0.7146], ["P", "4f", 0.1653, 0.0788, 0.8337], ["P", "4f", 0.2004, 0.5882, 0.2908], ["P", "4f", 0.2812, 0.0917, 0.195]], "relaxed_in": "r²SCAN", "starting_structure": "a calculated one from the Materials Project"}, "ground_state": {"method": "r²SCAN", "program": "dft", "energy_above_hull_meV_per_atom": 0, "magnetic_order": "none"}, "notes_on_the_results": {"notes": ["The bands are r²SCAN's, corrected by a fit to HSE06's own levels at 37 k-points. Near the edges the fit misses a point that is left out of it by about 5 meV, on average.", "The bands have a gap of 0.47 eV, against a gap of 0.14 eV in r²SCAN with spin–orbit coupling. HSE06 was made self-consistent on a thin k-mesh, which can widen a narrow gap by about 0.05 eV.", "Within 0.3 eV of their bottom, the conduction bands have minima at the zone-boundary point k = (0, 0, 0.5) (one valley). Here k is in the reciprocal axes of the conventional cell. Valleys with a barrier of under 15 meV between them count as one. Where two bands cross, the interpolation can make the crossing look like a valley.", "The sums count the calculated bands' states within 1.2 eV of the band edges, with BoltzTraP2's limit on the Fermi function's argument (fd._FD_XMAX) set to 60. For the second set, our script finds the mean squared velocity at each energy in bins of 0.005 meV, on up to eight randomly shifted k-meshes.", "BoltzTraP2 interpolated the bands from 1,132 k-points that symmetry leaves distinct, and misses further points near the edges by about 1 meV. The crystal's lattice planes lie up to 11.1 Å apart, so each k-point near a band edge was put on a line of 12 across the zone, at right angles to those planes. As a check, the sums were repeated with lines of half as many, and with a Fourier series that is smoother from one line to the next, each time with other random shifts. That changes the given tables of Seebeck coefficients and conductivities by 5% or less, with a coefficient's size taken as at least 86 μV/K and at most 500. Any that it changes by over 5%, or doesn't give, is null, as is an axis's coefficient wherever its conductivity is. So is any mass or power factor that rests on one, or itself changes by over 10%, or whose best doping isn't settled.", "The undoped crystal's own electrons and holes change the coefficient by 10 μV/K or more up to 10¹⁸ per cm³ at 600 K and up to 10¹⁹ at 900 K, and the second set's often at heavier doping and lower temperature too. Those values hang on the gap, and on giving electrons and holes the same relaxation time.", "The highest power factor is sought among the dopings of 10¹⁷ to 10²¹ per cm³ that give the coefficient the carriers' own sign, and leave the Fermi level within 0.5 eV of the gap. At 600 and 900 K it is still rising at one of those limits. At 600 and 900 K its coefficient is under 100 μV/K in size, so the carriers' own conduction of heat would leave a poor thermoelectric.", "The remaining notes are on the crystal's structure and ground state.", "In r²SCAN, a gap as narrow as this crystal's is often half the real one, or less."]}, "run_times": {"this_property": ["r²SCAN+SOC single point with band energies, 11 runs (22 atoms, 48 k-points): from 23 s (bands at 4 k-points) to 78 s (bands at 65 k-points) on 16 vCPUs (AMD EPYC), summing to 9.5 min.", "Gaussian-process model of a hybrid's correction to the bands, 3 runs: 1 to 2 s each on 4 vCPUs (AMD EPYC), summing to 5 s.", "HSE06+SOC single point with band energies, 5 runs (22 atoms, 12 k-points, bands at 6 k-points, light settings): 85 to 93 s each on 32 vCPUs (AMD EPYC), summing to 7.5 min.", "r²SCAN+SOC single point with band energies, 10 runs (22 atoms, 48 k-points): from 60 s (bands at 69 k-points) to 3.9 min (bands at 70 k-points) on 16 vCPUs (Intel Xeon), summing to 27 min.", "BoltzTraP2, band interpolation and Boltzmann transport, 3 runs (22 atoms, 11 bands): from 11 s to 21 s (both of those: 1,132 irreducible k-points) on 4 vCPUs (AMD EPYC), summing to 45 s.", "BoltzTraP2, band interpolation and search for valleys (22 atoms, 11 bands, 444 irreducible k-points): 7 s on 4 vCPUs (AMD EPYC).", "Together these used 14 vCPU-hours."]}}